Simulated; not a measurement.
{"pair": "Mg–Se", "atomic_numbers": [12, 34], "series": ["Short-range repulsion between Mg and another atom", "Short-range repulsion between Se and another atom"], "about": "The energy of two neutral atoms as they're pushed together, over that of the separate atoms in the same method. It sets how an ion scatters and slows in plasma etching, sputtering and implantation. Each value is that of the lowest electronic state found with the nuclei at rest. A real collision can be too fast to stay in that state, and can eject electrons, and in a solid the neighbours change the last few eV.", "method": "All-electron calculations in PySCF, spin-unrestricted, with scalar relativity (spin-free X2C), Gaussian nuclei, density fitting and no spin–orbit coupling. The basis is Dyall's uncontracted all-electron triple-zeta one, to which we added even-tempered diffuse functions, and d and f functions in its gaps. It has no counterpoise correction. Of the functionals, r²SCAN is the main one, and only ωB97M-V has a term for dispersion.", "search": "At each distance r²SCAN searched the spins and the numbers of filled σ, π, δ and φ orbitals, in the like double-zeta basis, with real orbitals and the symmetry C2v. It moved one electron at a time, tried the neighbouring distances' configurations and orbitals, and tried opposite spins on the two atoms. The other methods ranked up to twelve of its configurations within 2 eV of its lowest, in that basis. Its own lowest few and each of theirs were then run in the triple-zeta basis, where each method gives its lowest. They all start from r²SCAN's orbitals, so they can miss a state that it puts higher or lacks, as where Hartree–Fock would part the two spins further, or slide into another of the same symmetry. No solution's stability was tested, so one may be a saddle point, and too high. For each free atom, up to eight within 2 eV were run in every method. A d-block atom was also run from every high-spin filling of its s and d orbitals, and of their hybrids. Under about 100 eV, Hartree–Fock then made a like search of its own for the pair, and gives the lower of its two results. MP2 and CCSD(T) weren't run on that search's states.", "correlated_methods": "CCSD(T) is unrestricted MP2 in the triple-zeta basis, plus the difference between CCSD(T) and MP2 in the double-zeta one, without its highest empty orbitals. For the pair it's the lowest over the configurations that are lowest in r²SCAN, ωB97M-V or MP2. A run with an amplitude over 0.6 has broken down, and isn't counted, for the pair or for an atom. CCSD(T) also needs the same Hartree–Fock determinant in both bases. So under 100 eV it isn't given where a jump in the difference between their MP2 correlation energies suggests otherwise, as at about 0.2% of points. MP2 and CCSD(T) correlate the outer 34 of the 46 electrons, and are given only at distances where a gap still lies between those and the rest. In MP2 tests of four heavy pairs that freeze shallow shells, that raised the repulsion by up to 4% at 20 to 110 eV, and by up to 16% at a few eV.", "formulas": "ZBL, Kr–C and Molière aren't calculations of this pair. They're the general screened Coulomb formulas that simulators of sputtering and implantation use, with the last two on Firsov's screening length, as in SDTrimSP's manual (Mutzke et al., report IPP 2019-02).", "numerical_checks": "A sample of 89 pairs was searched again, about twice as widely. Atoms with open d shells are the hardest to search, and there is one such atom in 39 of those pairs, and two in 14. Of the sample's 1845 distances, the second search was over 0.05 eV lower at 5 (at worst by 0.08 eV, for Mg–La at 2.2 Å, or 4% of its energy of 2.11 eV), and the first at 4 (at worst by 0.12 eV, for Br–Zr at 2 Å, or 7.1% of its energy of -1.67 eV). At 24 test geometries of 12 pairs, a much finer grid, exact integrals on the same density, and dropping fewer nearly dependent functions each moved r²SCAN's repulsion by at most 0.004 eV, and at most 0.7%.", "lab_check": "This sort of pair hasn't been checked against measurements, which we have only for pairs of noble gases. Pairs of noble gases missed our check against 26 curves of 14 pairs, which were fitted to the scattering of fast beams between 1954 and 1974, and mostly come from one review (Leonas, Sov. Phys. Usp. 15, 266 (1973)). At the middles of those curves, from 0.4 to 78 eV, r²SCAN's closest approach is off by a mean 5.4% (the mark was 5%, the signed mean is +3.7% and the worst 13%), CCSD(T)'s by 5.4% and the ZBL formula's by 9.7%. In its changes between pairs, of a mean 0.61 Å, r²SCAN is off by 21% (the mark was a third), with the right sign in 219 of the 222 over 0.1 Å.", "free_atoms_in_r²SCAN": {"Mg": {"spin": 0, "highest_filled_level_eV": -4.82}, "Se": {"spin": 2, "highest_filled_level_eV": -5.98}}, "energies_eV": [{"distance_Å": 0.2, "r²SCAN": 7819.3, "LDA": 7804.0, "PBE0": 7816.9, "ωB97M-V": 7820.6, "Hartree–Fock": 7828.3, "MP2": 7822.1, "CCSD(T)": 7822.6, "ZBL": 7700.5, "Kr–C": 7768.1, "Molière": 7514.9}, {"distance_Å": 0.25, "r²SCAN": 4914.8, "LDA": 4902.9, "PBE0": 4913.2, "ωB97M-V": 4916.6, "Hartree–Fock": 4922.8, "MP2": 4917.4, "CCSD(T)": 4917.8, "ZBL": 4794.3, "Kr–C": 4893.6, "Molière": 4815.2}, {"distance_Å": 0.3, "r²SCAN": 3217.7, "LDA": 3207.5, "PBE0": 3216.6, "ωB97M-V": 3219.0, "Hartree–Fock": 3225.9, "MP2": 3219.0, "CCSD(T)": 3219.6, "ZBL": 3156.0, "Kr–C": 3260.9, "Molière": 3292.4}, {"distance_Å": 0.35, "r²SCAN": 2181.3, "LDA": 2172.2, "PBE0": 2179.9, "ωB97M-V": 2182.0, "Hartree–Fock": 2187.2, "MP2": 2181.8, "CCSD(T)": 2182.2, "ZBL": 2165.0, "Kr–C": 2260.7, "Molière": 2356.8}, {"distance_Å": 0.4, "r²SCAN": 1530.4, "LDA": 1522.6, "PBE0": 1529.1, "ωB97M-V": 1531.0, "Hartree–Fock": 1534.9, "MP2": 1530.6, "CCSD(T)": 1530.8, "ZBL": 1533.9, "Kr–C": 1614.8, "Molière": 1743.9}, {"distance_Å": 0.45, "r²SCAN": 1111.0, "LDA": 1104.0, "PBE0": 1109.9, "ωB97M-V": 1111.6, "Hartree–Fock": 1115.1, "MP2": 1111.1, "CCSD(T)": 1111.3, "ZBL": 1115.4, "Kr–C": 1181.0, "Molière": 1322.3}, {"distance_Å": 0.5, "r²SCAN": 831.0, "LDA": 824.7, "PBE0": 830.2, "ωB97M-V": 831.6, "Hartree–Fock": 835.4, "MP2": 831.1, "CCSD(T)": 831.5, "ZBL": 828.6, "Kr–C": 880.8, "Molière": 1021.1}, {"distance_Å": 0.6, "r²SCAN": 485.4, "LDA": 480.4, "PBE0": 485.1, "ωB97M-V": 486.1, "Hartree–Fock": 490.5, "MP2": 485.5, "CCSD(T)": 486.3, "ZBL": 481.2, "Kr–C": 513.6, "Molière": 633.1}, {"distance_Å": 0.7, "r²SCAN": 282.5, "LDA": 279.1, "PBE0": 282.5, "ωB97M-V": 283.2, "Hartree–Fock": 285.9, "MP2": 282.3, "CCSD(T)": 282.8, "ZBL": 294.3, "Kr–C": 314.8, "Molière": 406.6}, {"distance_Å": 0.8, "r²SCAN": 168.1, "LDA": 165.6, "PBE0": 168.3, "ωB97M-V": 168.8, "Hartree–Fock": 170.8, "MP2": 167.9, "CCSD(T)": 168.3, "ZBL": 187.0, "Kr–C": 200.4, "Molière": 267.4}, {"distance_Å": 0.9, "r²SCAN": 104.4, "LDA": 102.4, "PBE0": 104.7, "ωB97M-V": 105.0, "Hartree–Fock": 106.8, "MP2": 104.2, "CCSD(T)": 104.6, "ZBL": 122.4, "Kr–C": 131.5, "Molière": 178.9}, {"distance_Å": 1.0, "r²SCAN": 67.67, "LDA": 65.91, "PBE0": 67.94, "ωB97M-V": 68.2, "Hartree–Fock": 70.02, "MP2": 67.53, "CCSD(T)": 67.92, "ZBL": 82.08, "Kr–C": 88.26, "Molière": 121.3}, {"distance_Å": 1.1, "r²SCAN": 45.3, "LDA": 43.75, "PBE0": 45.56, "ωB97M-V": 45.77, "Hartree–Fock": 47.65, "MP2": 45.22, "CCSD(T)": 45.61, "ZBL": 56.14, "Kr–C": 60.35, "Molière": 83.06}, {"distance_Å": 1.2, "r²SCAN": 30.82, "LDA": 29.42, "PBE0": 31.07, "ωB97M-V": 31.26, "Hartree–Fock": 33.19, "MP2": 30.78, "CCSD(T)": 31.18, "ZBL": 39.07, "Kr–C": 41.87, "Molière": 57.36}, {"distance_Å": 1.3, "r²SCAN": 20.87, "LDA": 19.58, "PBE0": 21.1, "ωB97M-V": 21.29, "Hartree–Fock": 23.22, "MP2": 20.84, "CCSD(T)": 21.24, "ZBL": 27.61, "Kr–C": 29.38, "Molière": 39.9}, {"distance_Å": 1.4, "r²SCAN": 13.74, "LDA": 12.56, "PBE0": 13.95, "ωB97M-V": 14.15, "Hartree–Fock": 16.03, "MP2": 13.71, "CCSD(T)": 14.11, "ZBL": 19.79, "Kr–C": 20.81, "Molière": 27.91}, {"distance_Å": 1.5, "r²SCAN": 8.549, "LDA": 7.478, "PBE0": 8.752, "ωB97M-V": 8.958, "Hartree–Fock": 10.76, "MP2": 8.531, "CCSD(T)": 8.916, "ZBL": 14.37, "Kr–C": 14.85, "Molière": 19.63}, {"distance_Å": 1.6, "r²SCAN": 4.805, "LDA": 3.845, "PBE0": 5.008, "ωB97M-V": 5.219, "Hartree–Fock": 6.933, "MP2": 4.805, "CCSD(T)": 5.173, "ZBL": 10.56, "Kr–C": 10.66, "Molière": 13.86}, {"distance_Å": 1.8, "r²SCAN": 0.358, "LDA": -0.407, "PBE0": 0.578, "ωB97M-V": 0.8, "Hartree–Fock": 2.332, "MP2": 0.404, "CCSD(T)": 0.738, "ZBL": 5.892, "Kr–C": 5.579, "Molière": 6.996}, {"distance_Å": 2.0, "r²SCAN": -1.541, "LDA": -2.182, "PBE0": -1.308, "ωB97M-V": -1.07, "Hartree–Fock": 0.323, "MP2": -1.464, "CCSD(T)": -1.16, "ZBL": 3.414, "Kr–C": 2.963, "Molière": 3.575}, {"distance_Å": 2.2, "r²SCAN": -2.092, "LDA": -2.67, "PBE0": -1.856, "ωB97M-V": -1.602, "Hartree–Fock": -0.802, "MP2": -1.998, "CCSD(T)": -1.726, "ZBL": 2.042, "Kr–C": 1.592, "Molière": 1.845}], "closest_approach": {"about": "The turning point of a head-on collision with that energy in the centre-of-mass frame, by interpolating each method's energies.", "values": [{"energy_eV": 1, "distance_Å": {"r²SCAN": 1.758, "LDA": 1.713, "PBE0": 1.771, "ωB97M-V": 1.786, "Hartree–Fock": 1.918, "MP2": 1.76, "CCSD(T)": 1.782, "ZBL": 2.496, "Kr–C": 2.352, "Molière": 2.387}, "formulas'_errors_in_%_of_r²SCAN's_distance": {"ZBL": 42.0, "Kr–C": 33.8, "Molière": 35.8}, "of_the_methods_but_Hartree–Fock": {"spread_in_%_of_r²SCAN's_distance": 4.1, "against_ZBL": "all stop the atoms closer together"}}, {"energy_eV": 3, "distance_Å": {"r²SCAN": 1.663, "LDA": 1.629, "PBE0": 1.672, "ωB97M-V": 1.68, "Hartree–Fock": 1.758, "MP2": 1.664, "CCSD(T)": 1.678, "ZBL": 2.049, "Kr–C": 1.996, "Molière": 2.053}, "formulas'_errors_in_%_of_r²SCAN's_distance": {"ZBL": 23.2, "Kr–C": 20.0, "Molière": 23.4}, "of_the_methods_but_Hartree–Fock": {"spread_in_%_of_r²SCAN's_distance": 3.1, "against_ZBL": "all stop the atoms closer together"}}, {"energy_eV": 10, "distance_Å": {"r²SCAN": 1.469, "LDA": 1.446, "PBE0": 1.473, "ωB97M-V": 1.477, "Hartree–Fock": 1.518, "MP2": 1.468, "CCSD(T)": 1.476, "ZBL": 1.618, "Kr–C": 1.62, "Molière": 1.695}, "formulas'_errors_in_%_of_r²SCAN's_distance": {"ZBL": 10.2, "Kr–C": 10.3, "Molière": 15.4}, "of_the_methods_but_Hartree–Fock": {"spread_in_%_of_r²SCAN's_distance": 2.1, "against_ZBL": "all stop the atoms closer together"}}, {"energy_eV": 30, "distance_Å": {"r²SCAN": 1.207, "LDA": 1.195, "PBE0": 1.209, "ωB97M-V": 1.211, "Hartree–Fock": 1.228, "MP2": 1.207, "CCSD(T)": 1.21, "ZBL": 1.276, "Kr–C": 1.294, "Molière": 1.38}, "formulas'_errors_in_%_of_r²SCAN's_distance": {"ZBL": 5.7, "Kr–C": 7.2, "Molière": 14.3}, "of_the_methods_but_Hartree–Fock": {"spread_in_%_of_r²SCAN's_distance": 1.3, "against_ZBL": "all stop the atoms closer together"}}, {"energy_eV": 100, "distance_Å": {"r²SCAN": 0.91, "LDA": 0.905, "PBE0": 0.91, "ωB97M-V": 0.911, "Hartree–Fock": 0.915, "MP2": 0.909, "CCSD(T)": 0.91, "ZBL": 0.95, "Kr–C": 0.968, "Molière": 1.051}, "formulas'_errors_in_%_of_r²SCAN's_distance": {"ZBL": 4.4, "Kr–C": 6.4, "Molière": 15.5}, "of_the_methods_but_Hartree–Fock": {"spread_in_%_of_r²SCAN's_distance": 0.6, "against_ZBL": "all stop the atoms closer together"}}, {"energy_eV": 300, "distance_Å": {"r²SCAN": 0.689, "LDA": 0.686, "PBE0": 0.689, "ωB97M-V": 0.689, "Hartree–Fock": 0.691, "MP2": 0.689, "CCSD(T)": 0.689, "ZBL": 0.696, "Kr–C": 0.71, "Molière": 0.772}, "formulas'_errors_in_%_of_r²SCAN's_distance": {"ZBL": 1.0, "Kr–C": 3.1, "Molière": 12.1}, "of_the_methods_but_Hartree–Fock": {"spread_in_%_of_r²SCAN's_distance": 0.4, "against_ZBL": "all stop the atoms closer together"}}, {"energy_eV": 1000, "distance_Å": {"r²SCAN": 0.4677, "LDA": 0.4665, "PBE0": 0.4675, "ωB97M-V": 0.4678, "Hartree–Fock": 0.4684, "MP2": 0.4677, "CCSD(T)": 0.4678, "ZBL": 0.468, "Kr–C": 0.478, "Molière": 0.504}, "formulas'_errors_in_%_of_r²SCAN's_distance": {"ZBL": 0.1, "Kr–C": 2.2, "Molière": 7.8}, "of_the_methods_but_Hartree–Fock": {"spread_in_%_of_r²SCAN's_distance": 0.3, "against_ZBL": "all stop the atoms closer together"}}, {"energy_eV": 3000, "distance_Å": {"r²SCAN": 0.3087, "LDA": 0.3083, "PBE0": 0.3087, "ωB97M-V": 0.3088, "Hartree–Fock": 0.309, "MP2": 0.3088, "CCSD(T)": 0.3088, "ZBL": 0.3064, "Kr–C": 0.311, "Molière": 0.3133}, "formulas'_errors_in_%_of_r²SCAN's_distance": {"ZBL": -0.7, "Kr–C": 0.7, "Molière": 1.5}, "of_the_methods_but_Hartree–Fock": {"spread_in_%_of_r²SCAN's_distance": 0.2, "against_ZBL": "all stop the atoms farther apart"}}]}, "momentum_transfer_cross_section": {"about": "The classical scattering integral of 1 − cos θ over the impact area, at that energy in the centre-of-mass frame, by our own quadrature. A calculated curve counts only where it's positive, so the pair's attraction is left out. The nuclear stopping is the energy that the moving atom loses to one at rest, integrated over the impact area, and so is that area times half its loss in a head-on collision. It's for the elements' mean masses, and leaves out electronic stopping.", "values": [{"energy_eV": 100, "area_Å²": {"r²SCAN": 3.15, "LDA": 3.11, "PBE0": 3.15, "ωB97M-V": 3.16, "Hartree–Fock": 3.19, "MP2": 3.14, "CCSD(T)": 3.15, "ZBL": 3.41, "Kr–C": 3.55, "Molière": 4.13}, "formulas'_errors_in_%_of_r²SCAN's_area": {"ZBL": 8.5, "Kr–C": 12.8, "Molière": 31.4}, "nuclear_stopping": {"Mg on Se": {"energy_in_the_laboratory_eV": 131, "eV_Å²": {"r²SCAN": 148.0, "ZBL": 161.0}}, "Se on Mg": {"energy_in_the_laboratory_eV": 425, "eV_Å²": {"r²SCAN": 481.0, "ZBL": 522.0}}}}, {"energy_eV": 300, "area_Å²": {"r²SCAN": 1.81, "LDA": 1.8, "PBE0": 1.81, "ωB97M-V": 1.81, "Hartree–Fock": 1.82, "MP2": 1.81, "CCSD(T)": 1.81, "ZBL": 1.9, "Kr–C": 1.98, "Molière": 2.35}, "formulas'_errors_in_%_of_r²SCAN's_area": {"ZBL": 4.8, "Kr–C": 9.3, "Molière": 29.7}, "nuclear_stopping": {"Mg on Se": {"energy_in_the_laboratory_eV": 392, "eV_Å²": {"r²SCAN": 256.0, "ZBL": 268.0}}, "Se on Mg": {"energy_in_the_laboratory_eV": 1275, "eV_Å²": {"r²SCAN": 831.0, "ZBL": 872.0}}}}, {"energy_eV": 1000, "area_Å²": {"r²SCAN": 0.906, "LDA": 0.901, "PBE0": 0.905, "ωB97M-V": 0.906, "Hartree–Fock": 0.909, "MP2": 0.906, "CCSD(T)": 0.906, "ZBL": 0.903, "Kr–C": 0.942, "Molière": 1.09}, "formulas'_errors_in_%_of_r²SCAN's_area": {"ZBL": -0.4, "Kr–C": 4.0, "Molière": 19.8}, "nuclear_stopping": {"Mg on Se": {"energy_in_the_laboratory_eV": 1308, "eV_Å²": {"r²SCAN": 426.0, "ZBL": 425.0}}, "Se on Mg": {"energy_in_the_laboratory_eV": 4249, "eV_Å²": {"r²SCAN": 1390.0, "ZBL": 1380.0}}}}, {"energy_eV": 3000, "area_Å²": {"r²SCAN": 0.413, "LDA": 0.412, "PBE0": 0.413, "ωB97M-V": 0.413, "Hartree–Fock": 0.414, "MP2": 0.413, "CCSD(T)": 0.413, "ZBL": 0.41, "Kr–C": 0.426, "Molière": 0.454}, "formulas'_errors_in_%_of_r²SCAN's_area": {"ZBL": -0.7, "Kr–C": 3.1, "Molière": 9.9}, "nuclear_stopping": {"Mg on Se": {"energy_in_the_laboratory_eV": 3923, "eV_Å²": {"r²SCAN": 583.0, "ZBL": 579.0}}, "Se on Mg": {"energy_in_the_laboratory_eV": 12748, "eV_Å²": {"r²SCAN": 1900.0, "ZBL": 1880.0}}}}]}, "electronic_states": {"about": "In r²SCAN. The screening is the energy as a share of the bare nuclei's repulsion. The spin is the excess of electrons with one spin over those with the other, or 2S. Where S² is well over S(S + 1), the determinant mixes several spin states, and its spin needn't be the true ground state's. Other methods' spins are given where their lowest configuration's differs. A dipole is positive if the second atom's end is. The next configuration's energy is over the lowest's, and is given only where one that was run lies within 1 eV. It has to differ in its numbers of σ, π, δ or φ electrons, or of doubly filled orbitals.", "values": [{"distance_Å": 0.2, "screening": 0.266, "electrons": "21 σ, 20 π, 5 δ", "spin": 2, "S²": 2.0, "highest_filled_level_eV": -4.32, "dipole_D": -0.59, "starts_tried": 15}, {"distance_Å": 0.25, "screening": 0.209, "electrons": "21 σ, 20 π, 5 δ", "spin": 2, "S²": 2.0, "highest_filled_level_eV": -3.81, "dipole_D": -0.53, "starts_tried": 16}, {"distance_Å": 0.3, "screening": 0.164, "electrons": "21 σ, 20 π, 5 δ", "spin": 2, "S²": 2.0, "highest_filled_level_eV": -2.59, "dipole_D": 0.25, "spin_in_other_methods": {"LDA": 0, "ωB97M-V": 0, "MP2": 0, "CCSD(T)": 0}, "next_configuration_eV": 0.28, "starts_tried": 17}, {"distance_Å": 0.35, "screening": 0.13, "electrons": "22 σ, 20 π, 4 δ", "spin": 0, "S²": 0.0, "highest_filled_level_eV": -3.31, "dipole_D": 1.49, "next_configuration_eV": 0.79, "starts_tried": 12}, {"distance_Å": 0.4, "screening": 0.104, "electrons": "22 σ, 20 π, 4 δ", "spin": 0, "S²": 0.0, "highest_filled_level_eV": -3.49, "dipole_D": 1.74, "starts_tried": 12}, {"distance_Å": 0.45, "screening": 0.0851, "electrons": "22 σ, 20 π, 4 δ", "spin": 0, "S²": 0.0, "highest_filled_level_eV": -4.05, "dipole_D": 2.27, "starts_tried": 11}, {"distance_Å": 0.5, "screening": 0.0707, "electrons": "22 σ, 20 π, 4 δ", "spin": 0, "S²": 0.0, "highest_filled_level_eV": -4.91, "dipole_D": 2.61, "starts_tried": 5}, {"distance_Å": 0.6, "screening": 0.0496, "electrons": "22 σ, 20 π, 4 δ", "spin": 0, "S²": 0.0, "highest_filled_level_eV": -5.67, "dipole_D": 1.95, "starts_tried": 5}, {"distance_Å": 0.7, "screening": 0.0337, "electrons": "22 σ, 20 π, 4 δ", "spin": 0, "S²": 0.0, "highest_filled_level_eV": -5.76, "dipole_D": 0.86, "starts_tried": 5}, {"distance_Å": 0.8, "screening": 0.0229, "electrons": "22 σ, 20 π, 4 δ", "spin": 0, "S²": 0.0, "highest_filled_level_eV": -5.83, "dipole_D": 0.11, "starts_tried": 5}, {"distance_Å": 0.9, "screening": 0.016, "electrons": "22 σ, 20 π, 4 δ", "spin": 0, "S²": 0.0, "highest_filled_level_eV": -5.82, "dipole_D": -0.39, "starts_tried": 5}, {"distance_Å": 1.0, "screening": 0.0115, "electrons": "22 σ, 20 π, 4 δ", "spin": 0, "S²": 0.0, "highest_filled_level_eV": -5.78, "dipole_D": -0.79, "starts_tried": 5}, {"distance_Å": 1.1, "screening": 0.00848, "electrons": "22 σ, 20 π, 4 δ", "spin": 0, "S²": 0.0, "highest_filled_level_eV": -5.75, "dipole_D": -1.25, "starts_tried": 5}, {"distance_Å": 1.2, "screening": 0.00629, "electrons": "22 σ, 20 π, 4 δ", "spin": 0, "S²": 0.0, "highest_filled_level_eV": -5.77, "dipole_D": -1.89, "starts_tried": 6}, {"distance_Å": 1.3, "screening": 0.00462, "electrons": "22 σ, 20 π, 4 δ", "spin": 0, "S²": 0.0, "highest_filled_level_eV": -5.84, "dipole_D": -2.69, "starts_tried": 6}, {"distance_Å": 1.4, "screening": 0.00327, "electrons": "22 σ, 20 π, 4 δ", "spin": 0, "S²": 0.0, "highest_filled_level_eV": -5.95, "dipole_D": -3.56, "starts_tried": 6}, {"distance_Å": 1.5, "screening": 0.00218, "electrons": "22 σ, 20 π, 4 δ", "spin": 0, "S²": 0.0, "highest_filled_level_eV": -6.08, "dipole_D": -4.39, "starts_tried": 8}, {"distance_Å": 1.6, "screening": 0.00131, "electrons": "22 σ, 20 π, 4 δ", "spin": 0, "S²": 0.0, "highest_filled_level_eV": -6.11, "dipole_D": -5.1, "starts_tried": 8}, {"distance_Å": 1.8, "screening": 0.00011, "electrons": "22 σ, 20 π, 4 δ", "spin": 0, "S²": 0.0, "highest_filled_level_eV": -5.57, "dipole_D": -6.16, "starts_tried": 8}, {"distance_Å": 2.0, "screening": -0.000525, "electrons": "22 σ, 20 π, 4 δ", "spin": 0, "S²": 0.0, "highest_filled_level_eV": -5.22, "dipole_D": -6.84, "starts_tried": 8}, {"distance_Å": 2.2, "screening": -0.000783, "electrons": "22 σ, 20 π, 4 δ", "spin": 0, "S²": 0.0, "highest_filled_level_eV": -4.98, "dipole_D": -7.3, "spin_in_other_methods": {"Hartree–Fock": 2}, "next_configuration_eV": 0.55, "starts_tried": 8}]}, "convergence_with_the_basis": [{"distance_Å": 0.3, "r²SCAN_eV": {"double_zeta": 3252.2, "triple_zeta": 3217.7, "quadruple_zeta": 3215.1}, "triple_over_quadruple_in_%": 0.1}, {"distance_Å": 0.7, "r²SCAN_eV": {"double_zeta": 283.8, "triple_zeta": 282.5, "quadruple_zeta": 282.3}, "triple_over_quadruple_in_%": 0.1}, {"distance_Å": 1.2, "r²SCAN_eV": {"double_zeta": 30.96, "triple_zeta": 30.82, "quadruple_zeta": 30.77}, "triple_over_quadruple_in_%": 0.1}, {"distance_Å": 1.6, "r²SCAN_eV": {"double_zeta": 4.798, "triple_zeta": 4.805, "quadruple_zeta": 4.799}, "triple_over_quadruple_in_%": 0.1}], "against_VASP": {"about": "How close VASP's PAW files can come. These are other runs than those above: r²SCAN without spin and with Fermi smearing of 0.3 eV, for the pair and its atoms, so that both codes treat spin and occupations alike. The values are free energies. VASP had its PBE-made files, a cubic box of 11 Å and the stated cutoff. Its error is against PySCF with all electrons, and includes those of its frozen cores, its overlapping spheres, its cutoff and its box, and that of PySCF's basis. The box's reached 3.5% in tests with Cs, at 3 eV. VASP's error is given as a percentage only where the all-electron repulsion is over 3 eV. A null is a run that didn't converge or finish, as VASP's may not where its spheres overlap far.", "values": [{"distance_Å": 0.8, "all_electrons_eV": 167.9, "VASP_eV": {"Mg and Se at 400 eV": 91.99, "Mg_pv and Se at 500 eV": 120.0, "Mg_sv_GW and Se_sv_GW at 900 eV": 215.8}, "error_in_%": {"Mg and Se at 400 eV": -45.2, "Mg_pv and Se at 500 eV": -28.5, "Mg_sv_GW and Se_sv_GW at 900 eV": 28.5}}, {"distance_Å": 0.9, "all_electrons_eV": 104.2, "VASP_eV": {"Mg and Se at 400 eV": 70.36, "Mg_pv and Se at 500 eV": 78.35, "Mg_sv_GW and Se_sv_GW at 900 eV": 121.0}, "error_in_%": {"Mg and Se at 400 eV": -32.5, "Mg_pv and Se at 500 eV": -24.8, "Mg_sv_GW and Se_sv_GW at 900 eV": 16.1}}, {"distance_Å": 1.0, "all_electrons_eV": 67.47, "VASP_eV": {"Mg and Se at 400 eV": 53.61, "Mg_pv and Se at 500 eV": 54.15, "Mg_sv_GW and Se_sv_GW at 900 eV": 72.53}, "error_in_%": {"Mg and Se at 400 eV": -20.5, "Mg_pv and Se at 500 eV": -19.7, "Mg_sv_GW and Se_sv_GW at 900 eV": 7.5}}, {"distance_Å": 1.1, "all_electrons_eV": 45.1, "VASP_eV": {"Mg and Se at 400 eV": 40.26, "Mg_pv and Se at 500 eV": 39.21, "Mg_sv_GW and Se_sv_GW at 900 eV": 46.43}, "error_in_%": {"Mg and Se at 400 eV": -10.7, "Mg_pv and Se at 500 eV": -13.1, "Mg_sv_GW and Se_sv_GW at 900 eV": 2.9}}, {"distance_Å": 1.2, "all_electrons_eV": 30.62, "VASP_eV": {"Mg and Se at 400 eV": 29.41, "Mg_pv and Se at 500 eV": 28.72, "Mg_sv_GW and Se_sv_GW at 900 eV": 30.96}, "error_in_%": {"Mg and Se at 400 eV": -4.0, "Mg_pv and Se at 500 eV": -6.2, "Mg_sv_GW and Se_sv_GW at 900 eV": 1.1}}, {"distance_Å": 1.3, "all_electrons_eV": 20.67, "VASP_eV": {"Mg and Se at 400 eV": 20.61, "Mg_pv and Se at 500 eV": 20.48, "Mg_sv_GW and Se_sv_GW at 900 eV": 20.79}, "error_in_%": {"Mg and Se at 400 eV": -0.3, "Mg_pv and Se at 500 eV": -0.9, "Mg_sv_GW and Se_sv_GW at 900 eV": 0.6}}, {"distance_Å": 1.4, "all_electrons_eV": 13.54, "VASP_eV": {"Mg and Se at 400 eV": 13.69, "Mg_pv and Se at 500 eV": 13.82, "Mg_sv_GW and Se_sv_GW at 900 eV": 13.59}, "error_in_%": {"Mg and Se at 400 eV": 1.2, "Mg_pv and Se at 500 eV": 2.1, "Mg_sv_GW and Se_sv_GW at 900 eV": 0.4}}, {"distance_Å": 1.5, "all_electrons_eV": 8.348, "VASP_eV": {"Mg and Se at 400 eV": 8.466, "Mg_pv and Se at 500 eV": 8.606, "Mg_sv_GW and Se_sv_GW at 900 eV": 8.37}, "error_in_%": {"Mg and Se at 400 eV": 1.4, "Mg_pv and Se at 500 eV": 3.1, "Mg_sv_GW and Se_sv_GW at 900 eV": 0.3}}, {"distance_Å": 1.6, "all_electrons_eV": 4.597, "VASP_eV": {"Mg and Se at 400 eV": 4.659, "Mg_pv and Se at 500 eV": 4.741, "Mg_sv_GW and Se_sv_GW at 900 eV": 4.605}, "error_in_%": {"Mg and Se at 400 eV": 1.3, "Mg_pv and Se at 500 eV": 3.1, "Mg_sv_GW and Se_sv_GW at 900 eV": 0.2}}, {"distance_Å": 1.8, "all_electrons_eV": 0.111, "VASP_eV": {"Mg and Se at 400 eV": 0.129, "Mg_pv and Se at 500 eV": 0.154, "Mg_sv_GW and Se_sv_GW at 900 eV": 0.114}}, {"distance_Å": 2.0, "all_electrons_eV": -1.878, "VASP_eV": {"Mg and Se at 400 eV": -1.867, "Mg_pv and Se at 500 eV": -1.857, "Mg_sv_GW and Se_sv_GW at 900 eV": -1.877}}]}, "run_times": ["a free atom's levels in PySCF, in r²SCAN and then Hartree–Fock, to choose its frozen core, 2 runs (1 atoms): 2 to 7 s each on 16 vCPUs (AMD EPYC).", "all-electron runs of a free atom in PySCF: a search of its configurations in r²SCAN, and then LDA, PBE0, ωB97M-V, Hartree–Fock, MP2 and CCSD(T), 2 runs (1 atoms): 10 to 38 s each on 16 vCPUs (AMD EPYC, Intel Xeon).", "all-electron runs of the pair at each distance in PySCF: a search of its configurations in r²SCAN, and then LDA, PBE0, ωB97M-V, Hartree–Fock, MP2 and CCSD(T) (2 atoms): 1,626 s on 32 vCPUs (Intel Xeon).", "a search of the pair's configurations, in all-electron Hartree–Fock in PySCF (2 atoms): 185 s on 16 vCPUs (AMD EPYC).", "all-electron r²SCAN single points without spin in PySCF, of the pair and its atoms (2 atoms): 77 s on 16 vCPUs (AMD EPYC)."]}